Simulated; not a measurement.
{"formula": "Hf2NiPd3Al2", "space_group": "P3m1", "property": "relaxed structure and formation energy", "method": {"name": "r²SCAN", "program": "dft", "known_error": "On alloys and other crystals with few anions or none in our tests, it missed measured formation enthalpies by 0.05 eV per atom and volumes by 1.5% on average. Its competing phases and elements may have used any of our builds. Put on one zero, their energies agreed within 0.13 meV per atom in nine of ten, but about one magnetic run in fifty ended in another state."}, "notes": ["A learned potential took the relaxation's first steps, and DFT finished it. No distortion of lower symmetry was looked for, except any that an order of spins or orbitals brings, so the crystal may be unstable against one.", "The values with spin–orbit coupling rest on a further run, with no atom moved. All the others leave it out.", "The hull is built from a list of measured and predicted phases of these elements, in the same method. Most of those were relaxed by a learned potential and then loosely by DFT, which in a few left the potential's cell as it was.", "In our tests the cohesive energies of 22 transition metals missed by 0.4 eV per atom on average, and a compound carries its elements' errors in proportion.", "The states at the Fermi level are averaged over about 0.1 eV.", "A label such as Hf1 counts that element's sites, in the structure's order.", "Our list of phases has no other structure of this formula, so none was compared."], "structure": {"cell": {"a": 4.211, "c": 8.435}, "sites": [["Hf", "1a", 0, 0, 0], ["Hf", "1b", "1/3", "2/3", 0.485], ["Ni", "1a", 0, 0, 0.3256], ["Pd", "1a", 0, 0, 0.6494], ["Pd", "1b", "1/3", "2/3", 0.1606], ["Pd", "1b", "1/3", "2/3", 0.8291], ["Al", "1c", "2/3", "1/3", 0.257], ["Al", "1c", "2/3", "1/3", 0.7398]], "relaxed_in": "r²SCAN", "before_relaxation": {"source": "a calculated one from the Open Quantum Materials Database", "space_group": "P3m1", "cell": {"a": 4.251, "c": 8.432}, "sites": [["Hf", "1a", 0, 0, 0], ["Hf", "1b", "1/3", "2/3", 0.4857], ["Ni", "1a", 0, 0, 0.3256], ["Pd", "1a", 0, 0, 0.649], ["Pd", "1b", "1/3", "2/3", 0.1609], ["Pd", "1b", "1/3", "2/3", 0.8291], ["Al", "1c", "2/3", "1/3", 0.257], ["Al", "1c", "2/3", "1/3", 0.7408]]}}, "values": {"formation_energy_eV_per_atom": -0.779, "energy_above_hull_meV_per_atom": 18, "cohesive_energy_eV_per_atom": 5.39, "band_gap_eV": 0.0, "states_at_fermi_level_per_eV_per_atom": 0.57, "unenhanced_sommerfeld_coefficient_mJ_per_K2_per_mol_of_atoms": 1.35, "density_g_per_cm3": 10.11, "volume_Å3_per_atom": 16.2, "magnetic_order": "none", "formation_energy_with_spin_orbit_eV_per_atom": -0.78, "band_gap_with_spin_orbit_eV": 0.0, "states_at_fermi_level_with_spin_orbit_per_eV_per_atom": 0.58, "dimensions_of_bonding": 3, "is_polar": true, "nearest_neighbours_Å": {"Ni–Al": 2.5, "Pd–Al": 2.55, "Hf–Pd": 2.74, "Hf–Ni": 2.75}, "neighbours": {"Hf1": "1 Ni at 2.75 Å, 7 Pd (3 at 2.78, 3 at 2.83 and 1 at 2.96 Å) and 6 Al (3 at 3.26 and 3 at 3.28 Å)", "Hf2": "5 Pd (1 at 2.74, 3 at 2.80 and 1 at 2.90 Å), 3 Ni at 2.78 Å and 6 Al (3 at 3.10 and 3 at 3.24 Å)", "Ni": "3 Al at 2.50 Å, 4 Pd (1 at 2.73 and 3 at 2.80 Å) and 4 Hf (1 at 2.75 and 3 at 2.78 Å)", "Pd1": "3 Al at 2.55 Å, 1 Ni at 2.73 Å, 4 Hf (3 at 2.80 and 1 at 2.96 Å) and 3 Pd at 2.87 Å", "Pd2": "3 Al at 2.56 Å, 4 Hf (1 at 2.74 and 3 at 2.78 Å), 1 Pd at 2.80 Å and 3 Ni at 2.80 Å", "Pd3": "3 Al at 2.55 Å, 4 Pd (1 at 2.80 and 3 at 2.87 Å) and 4 Hf (3 at 2.83 and 1 at 2.90 Å)", "Al1": "3 Ni at 2.50 Å, 3 Pd at 2.56 Å and 6 Hf (3 at 3.10 and 3 at 3.26 Å)", "Al2": "6 Pd at 2.55 Å and 6 Hf (3 at 3.24 and 3 at 3.28 Å)"}, "lowest_mixture_of_other_formulas": [{"formula": "HfNiAl", "space_group": "P-62m", "share_of_atoms": 0.375, "formation_energy_eV_per_atom": -0.674, "structure_is_from": "the Materials Project"}, {"formula": "HfPd3", "space_group": "P6_3/mmc", "share_of_atoms": 0.25, "formation_energy_eV_per_atom": -0.881, "structure_is_from": "the Materials Project"}, {"formula": "Pd2HfAl", "space_group": "Fm-3m", "share_of_atoms": 0.25, "formation_energy_eV_per_atom": -0.834, "structure_is_from": "the Materials Project"}, {"formula": "PdAl", "space_group": "P2_13", "share_of_atoms": 0.125, "formation_energy_eV_per_atom": -0.926, "structure_is_from": "the Materials Project"}], "energy_above_that_mixture_meV_per_atom": 18}, "notes_on_the_results": {"notes": ["The formation energy is relative to hcp Hf, ferromagnetic fcc Ni, fcc Pd (ferromagnetic in r²SCAN, unlike the real metal; the moments lower that metal by about 10 meV per Pd atom) and fcc Al.", "No lower state came from starting with parallel or opposed spins."]}, "run_times": {"relaxation_and_ground_state": ["The learned potential PET-OMat, first guess at the structure, which DFT may not use (8 atoms): 11 s on 4 vCPUs (AMD EPYC).", "r²SCAN single point, 9 runs (8 atoms): from 9 s (375 k-points, light settings) to 20 s (375 k-points, spin-polarised, light settings) on 4 vCPUs (AMD EPYC), summing to 2.4 min.", "r²SCAN single point, 4 runs (16 atoms, spin-polarised, light settings): from 17 s (225 k-points) to 43 s (250 k-points) on 16 vCPUs (AMD EPYC), summing to 1.9 min.", "r²SCAN relaxation, 2 runs (8 atoms): 12 s (375 k-points, 5 steps) and 14 s (882 k-points, 4 steps) on 16 vCPUs (AMD EPYC).", "r²SCAN single point with band energies (8 atoms, 450 k-points, bands at 212 k-points): 15 s on 16 vCPUs (AMD EPYC).", "r²SCAN single point with density of states (8 atoms, 196 k-points, 1,568-point k-mesh for the density of states): 29 s on 4 vCPUs (AMD EPYC).", "r²SCAN+SOC single point with density of states (8 atoms, 196 k-points, 1,568-point k-mesh for the density of states): 30 s on 16 vCPUs (AMD EPYC).", "Together these used 62 vCPU-minutes."]}}